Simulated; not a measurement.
{"formula": "MgCd2O3", "space_group": "Cmc2_1", "property": "vacancy", "of": {"defect": "Cd vacancy", "charge": 0}, "method": {"name": "r²SCAN supercell, relaxed in a fixed cell", "program": "dft", "known_error": "In 25 pure metals the vacancy's energy was 0.3 eV from the measured one on average and up to 1.1 eV off, and five vacancies other than O's in compounds with a gap were 0.2 to 1.1 eV too low; no alloy or metallic compound was checked, and of magnetic compounds only two oxides, whose O vacancies were 0.3 and 0.9 eV too high."}, "notes": ["It is in a supercell of 72 atoms that repeats every 10.6 Å.", "In the compound the chemical potential of Cd is at most its element's, and wherever it is lower, the vacancy costs less by as much.", "Only the neutral defect was calculated, though in a crystal with a gap a charged one may cost less.", "The remaining notes are on the crystal's structure and ground state.", "The gap of an oxide of Zn, Cd, In or tetravalent Sn in r²SCAN is often half the real one."], "caution": "Some of these results are doubtful; see the notes after them.", "structure": {"cell": {"a": 10.557, "b": 6.084, "c": 5.445}, "sites": [["Mg", "4a", 0, 0.1609, 0], ["Cd", "8b", 0.1628, 0.3277, 0.4904], ["O", "4a", 0, 0.1365, 0.3602], ["O", "8b", 0.1534, 0.3209, 0.9004]], "relaxed_in": "r²SCAN", "starting_structure": "a calculated one from the Alexandria database"}, "values": {"formation_energy_with_its_atom_put_in_its_element_eV": 5.75, "the_same_with_no_atom_moved_eV": 6.28, "element_as": "hcp Cd (space group P6_3/mmc)", "change_of_net_moment_muB": 2.0}, "ground_state": {"method": "r²SCAN", "program": "dft", "energy_above_hull_meV_per_atom": 85, "magnetic_order": "none"}, "notes_on_the_results": {"notes": ["Relaxing moves the nearest atoms: 4 O by 0.16 to 0.59 Å outwards. The distances that shorten by 0.4 Å or more, to under 3.6 Å, are 1 Cd–O from 3.21 to 2.38 Å and 1 O–O from 3.51 to 3.09 Å.", "The crystal's gap in r²SCAN is 1.30 eV, and the vacancy leaves 2.0 empty states about 0.3 eV above the valence band. Its filled levels lie up to about 0.2 eV above the valence band.", "Many real oxides, nitrides and halides trap a hole on one or two anions beside a cation's vacancy, and a functional without exact exchange tends to spread it. So such a vacancy's empty levels may lie much deeper in the gap, and nothing here shows that it is a shallow acceptor.", "A learned potential (PET-OMat) gave DFT its first guess, and found no other low minimum by pushing the atoms around this vacancy. From the undistorted crystal, DFT reached the same energy. Four further starting structures for DFT had a new bond between two of the vacancy's anions. Those gave no clearly lower form. Also relaxed: the same site from a starting structure with bonded anions, 0.77 eV higher (its largest move is O's 1.48 Å and its shortest new contact is O–O at 1.51 Å); the same site from a starting structure with bonded anions, 0.92 eV higher (its largest move is O's 1.61 Å, its shortest new contact is O–O at 1.51 Å and its highest filled level lies about 0.7 eV above the valence band); the same site from a starting structure with bonded anions, 0.98 eV higher (its largest move is O's 1.20 Å, its shortest new contact is O–O at 1.53 Å and its highest filled level lies about 0.3 eV above the valence band); the same site from a starting structure with bonded anions, 1.07 eV higher."]}, "run_times": {"this_property": ["The learned potential PET-OMat, relaxations of a supercell with a vacancy (71 atoms, 1 defect position): 48 s on 16 vCPUs (AMD EPYC).", "r²SCAN relaxation in a fixed cell, 9 runs (9 k-points): from 44 s (72 atoms, 5 steps) to 2.1 min (71 atoms, spin-polarised, 6 steps) on 16 vCPUs (AMD EPYC), summing to 11 min.", "r²SCAN single point, 18 runs (71 atoms, spin-polarised): from 46 s (9 k-points) to 1.7 min (16 k-points) on 16 vCPUs, summing to 19 min.", "r²SCAN single point, 2 runs (12 atoms): 9 s (54 k-points) and 12 s (96 k-points) on 4 vCPUs (AMD EPYC).", "Together these used 8.3 vCPU-hours.", "Its runs, timed or not, include those on the perfect crystal, but not any shared ones behind its element's energy."]}}